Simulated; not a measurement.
{"material": "perovskite LaAlO₃, as a (001) film at −2% biaxial strain", "wanted": "its permittivity, soft modes and gap, as a capacitor's dielectric", "series": ["perovskite LaAlO₃, as a (001) film under biaxial strain: the strain changes", "perovskite LaAlO₃, as a (hkl) film at −2% biaxial strain: the film's plane changes", "perovskite LaMO₃, as a (001) film at −2% biaxial strain: M changes"], "method": "Plane-wave PAW DFT in VASP 6.6.1 (a patched build, r10), at 0 K and without spin, in a neutral periodic cell, La₄Al₄O₁₂. It has a cutoff of 600 eV, mostly the GW potentials, a correction for Pulay stress, and 16 k-points, moved a quarter of a step off Γ. The learned potential PET-MAD searched for distortions from 34 shaken starts, in 2 orientations, and PBEsol relaxed its lowest 3 minima and went on from the lowest. Each functional relaxed the atoms and the lattice itself, and went on downhill wherever a vibration at Γ was unstable, alone or with a strain, whose stiffness was taken from the learned potential. So only distortions with this cell's period were tried. The film is a bulk cell with no surfaces, which can stretch and shear out of its plane. Its strain is counted from the stress-free cell's lattice in the same functional, made cubic at its own volume, and is positive in tension. Force constants are by central differences: along all 57 directions in PBEsol, and along the soft and polar ones (9 in r²SCAN+rVV10 and 9 in the LDA) in the others, with PBEsol's between the rest. Optical permittivities and Born charges are by perturbation theory, which VASP doesn't have for meta-GGAs. So each permittivity that is labelled r²SCAN+rVV10 has that functional's structure and forces, but PBEsol's optical part and Born charges on that structure. For fields of 1 MV/cm, the atoms are relaxed at fixed strain under the field's forces on their zero-field Born charges, with the symmetry that the field leaves. Gaps are on a finer mesh through Γ. A hybrid's is for the r²SCAN+rVV10 structure, as PBEsol's gap there plus the hybrid's change from it on a coarse mesh. The dielectric-dependent hybrid is PBE0 with its share of exact exchange set to 1 over PBEsol's mean optical permittivity there.", "definitions": "Permittivities are relative and at fixed strain, for one domain with classical ions at 0 K, and have no part from moving walls, hopping defects or carriers. a, b and c are the conventional axes of the ideal perovskite structure, as this cell deforms them. Where it shears them, values along a, b and c are along the three perpendicular directions that lie nearest to them. A mean is a third of the trace. A numerical range is for every force constant being 0.1 eV/Å² stiffer or softer, and a permittivity is given as over a value where a direction that carries a dipole is too flat to resolve. The permittivity between two fields is the change in electric displacement over the change in field, each applied to the relaxed cell. An axis's soft mode is the lowest transverse vibration that gives at least a tenth of the ions' permittivity along it, or else the one that gives most. Where several give about a tenth, a slight change in the forces can change which that is. Even with no strain, a film's plane can split equal vibrations, and so their share. A negative frequency is an imaginary one. A polar distortion is one that allows a polarisation which the ions on their ideal sites wouldn't, and may be only a dopant's off-centring. Shifts are from the nearest ideal sites, less the anions' mean shift. Their polarisation has no part from the electrons, and includes that of the atoms that move around a dopant or vacancy, which isn't ferroelectricity. Space groups hold within 0.012 Å, and coordinations are Hoppe's effective ones. A cell's framework is the bonds of the cations on Al's sites, up to 1.3 times each one's mean length. The cell counts as its phase while it keeps most of the ideal framework's bonds, gains few others, and keeps roughly its shape, so it may be tilted, distorted, or rebuilt around a dopant.", "known_errors": ["Against measurements, where the first method is judged by marks that were set beforehand. In these checks alone, a cell with any polar distortion counts as having a 1/ε of 0, since none of the measured crystals is ferroelectric.", "1/ε of zirconates, hafnates, scandates and like perovskites at room temperature, in r²SCAN+rVV10, PBEsol and the LDA: 22 values are off by a mean 10%, 13% and 11%, or with signs −2.5%, −8% and −2.3% (mark 20%). That passes.", "1/ε between undoped oxides or their axes, in r²SCAN+rVV10, PBEsol and the LDA: 20 changes are off by 23%, 24% and 26% of their mean size (mark 50%); the sign is right in 20, 20 and 20 of 20 (mark 80%). That passes. Scored again afterwards, with each polar cell's own permittivity: 20 changes are off by 24%, 26% and 26% of their mean size; the sign is right in 20, 19 and 20 of 20.", "Anatase's soft mode under strain, with no measurement on strained rutile, in r²SCAN+rVV10, PBEsol and the LDA: 3 changes are off by 113%, 121% and 62% of their mean size (mark 50%); the sign is right in 3, 3 and 3 of 3 (mark 100%). That misses.", "The permittivity in a field has no check against measurements for such oxides.", "Undoped oxides' soft modes at room temperature, in r²SCAN+rVV10, PBEsol and the LDA: 11 values are off by a mean 17%, 27% and 15%, or with signs −14%, −27% and −9% (mark 15%). That misses.", "Lattice constants from rutile to RuO₂, IrO₂ and SnO₂, in r²SCAN+rVV10, PBEsol and the LDA: 6 changes are off by 10%, 17% and 16% of their mean size (mark 20%); the sign is right in 6, 6 and 6 of 6 (mark 100%). That passes.", "Undoped oxides' lattice constants at room temperature, in r²SCAN+rVV10, PBEsol and the LDA: 12 values are off by a mean 0.2%, 0.3% and 1.2%, or with signs −0.2%, −0.3% and −1.2% (mark 0.5%). That passes.", "Undoped oxides' optical permittivity, which for the first method is PBEsol's on its structure, in r²SCAN+rVV10, PBEsol and the LDA: 7 values are off by a mean 15%, 16% and 15%, or with signs 15%, 16% and 15% (mark 10%). That misses.", "Undoped oxides' gaps, mostly optical ones, in HSE06, the dielectric-dependent hybrid, r²SCAN+rVV10, PBEsol and the LDA: 18 values are off by a mean 8%, 6%, 29%, 42% and 40%, or with signs −2.6%, 3.0%, −29%, −42% and −40% (mark 10%); 11 changes are off by 38%, 20%, 38%, 48% and 43% of their mean size (mark 50%); the sign is right in 10, 11, 10, 9 and 10 of 11 (mark 80%). That passes.", "A ferroelectric cell's permittivity is that of one frozen domain. So a dopant or strain that makes it more polar can lower it here, and yet raise it at room temperature, by bringing the Curie point nearer. No such permittivity has a check against measurements.", "A finer k-mesh moved a soft mode's force constant by up to 0.1 eV/Å² in rutile, anatase and SrTiO₃, which is about 3% of a permittivity of 100, and 30% of one of 1,000. Equivalent axes can differ by as much. Four cases were repeated whole on finer meshes, which moved their gaps by under 1%.", "In the first 63 repeats in Quantum ESPRESSO, with other potentials, PBEsol's 1/ε differed by a median 3%. Soft crystals differed more: KTaO₃'s permittivity was about 330 here and 2,500 there, and BaO's 109 and 75.", "The learned potential slightly favours polar forms. Of the first 135 cells that were searched again from another seed, two ended lower, by 1 and 4 meV per formula unit. "], "static_permittivity_normal_to_the_film": {"r²SCAN+rVV10": 28.4, "PBEsol": 28.5, "LDA": 26.6}, "static_permittivity_along_a_b_c": {"r²SCAN+rVV10": [21.5, 21.5, 28.4], "PBEsol": [22.5, 22.5, 28.5], "LDA": [21.2, 21.2, 26.6]}, "mean_static_permittivity": {"r²SCAN+rVV10": 23.8, "PBEsol": 24.5, "LDA": 23.0}, "optical_permittivity_along_a_b_c": {"PBEsol on the r²SCAN+rVV10 structure": [4.75, 4.75, 4.91], "PBEsol": [4.71, 4.71, 4.92], "LDA": [4.7, 4.7, 4.88]}, "normal to the film": {"static_permittivity's_numerical_range": {"r²SCAN+rVV10": [28.1, 28.8], "PBEsol": [28.1, 28.8], "LDA": [26.3, 26.9]}, "permittivity_between_fields_of_±1_MV_per_cm": {"r²SCAN+rVV10": 28.5, "PBEsol": 28.5, "LDA": 26.7}, "polarisation_gained_in_each_field_uC_per_cm2": {"r²SCAN+rVV10": [2.43, 2.43], "PBEsol": [2.44, 2.44], "LDA": [2.28, 2.28]}, "energy_stored_in_each_field_J_per_cm3": {"r²SCAN+rVV10": [1.21, 1.21], "PBEsol": [1.22, 1.22], "LDA": [1.14, 1.14]}}, "soft_mode_along_a_b_c_per_cm": {"r²SCAN+rVV10": [196, 196, 189], "PBEsol": [189, 189, 190], "LDA": [199, 199, 199]}, "its_share_of_the_ions'_permittivity": {"r²SCAN+rVV10": [0.76, 0.76, 0.78], "PBEsol": [0.76, 0.76, 0.76], "LDA": [0.75, 0.75, 0.76]}, "the_cell's_lowest_and_highest_optical_vibration_per_cm": {"PBEsol": [74, 779]}, "gap_eV": {"r²SCAN+rVV10": 3.66, "PBEsol": 3.15, "LDA": 3.16, "HSE06": 4.6, "dielectric-dependent hybrid": 4.99}, "dielectric-dependent_hybrid's_share_of_exact_exchange": 0.208, "space_group": {"r²SCAN+rVV10": "I4/mcm", "PBEsol": "I4/mcm", "LDA": "I4/mcm"}, "a_b_c_A": {"r²SCAN+rVV10": [3.705, 3.705, 3.85], "PBEsol": [3.704, 3.704, 3.85], "LDA": [3.673, 3.673, 3.819]}, "angles_deg": {"r²SCAN+rVV10": [90.0, 90.0, 90.0], "PBEsol": [90.0, 90.0, 90.0], "LDA": [90.0, 90.0, 90.0]}, "volume_per_formula_unit_A3": {"r²SCAN+rVV10": 52.85, "PBEsol": 52.82, "LDA": 51.53}, "mean_polar_shift_of_Al_along_a_b_c_A": {"r²SCAN+rVV10": [0.0, 0.0, 0.0], "PBEsol": [0.0, 0.0, 0.0], "LDA": [0.0, 0.0, 0.0]}, "mean_angle_at_the_anions_that_join_octahedra_deg": {"r²SCAN+rVV10": 172.0, "PBEsol": 169.9, "LDA": 170.6}, "as_a_film": {"normal_along_a_b_c": [0.0, 0.0, 1.0], "mean_stress_in_the_plane_GPa": {"r²SCAN+rVV10": -7.9, "PBEsol": -7.0, "LDA": -7.7}, "energy_over_the_stress-free_cell_meV_per_formula_unit": {"r²SCAN+rVV10": 47.7, "PBEsol": 40.7, "LDA": 43.8}}, "what_explains_them_in_r²SCAN+rVV10": {"by_element": {"La": {"mean_bond_A": 2.627, "shortest_bond_A": 2.54, "coordination": 11.3, "largest_shift_A": 0.0, "mean_PBEsol_born_charge_along_a_b_c_e": [4.37, 4.37, 4.63]}, "Al": {"mean_bond_A": 1.881, "shortest_bond_A": 1.863, "coordination": 6.0, "largest_shift_A": 0.0, "mean_PBEsol_born_charge_along_a_b_c_e": [2.9, 2.9, 2.91]}, "O": {"largest_shift_A": 0.2, "mean_PBEsol_born_charge_along_a_b_c_e": [-2.42, -2.42, -2.51]}}, "framework's_bonds": {"ideal": 24, "lost": 0, "new": 0}, "valence_edge": {"over_the_mean_potential_at_the_oxygen_cores_eV": 122.08, "elements'_shares": {"O": 0.96}}, "conduction_edge": {"over_the_mean_potential_at_the_oxygen_cores_eV": 125.74, "elements'_shares": {"La": 0.9, "O": 0.1}}}, "changes": {"from": "perovskite LaAlO₃, as a (001) film at 0% biaxial strain", "1000 over the static permittivity normal to the film": {"r²SCAN+rVV10": -2.8, "PBEsol": -1.9, "LDA": -1.6, "methods_agree_on_the_sign": "yes"}, "1000 over the mean static permittivity": {"r²SCAN+rVV10": 4.0, "PBEsol": 3.6, "LDA": 4.3, "methods_agree_on_the_sign": "yes"}, "the permittivity between fields of ±1 MV/cm normal to the film": {"r²SCAN+rVV10": 2.2, "PBEsol": 1.5, "LDA": 1.1, "methods_agree_on_the_sign": "yes"}, "the gap, in eV": {"r²SCAN+rVV10": -0.65, "PBEsol": -0.61, "LDA": -0.59, "HSE06": -0.69, "dielectric-dependent hybrid": -0.67, "methods_agree_on_the_sign": "yes"}}, "a_further_search": "A search three times as long as the first, from another seed, ended no more than 0.5 meV per formula unit lower in PBEsol.", "r²SCAN+rVV10_structure": {"cell_A": [[3.705, 3.705, 0.0], [3.705, -3.705, 0.0], [0.0, 0.0, -7.7]], "fractional_positions": {"La": "0.0000 0.0000 0.5000; 0.0000 0.0000 0.0000; 0.5000 0.5000 0.5000; 0.5000 0.5000 0.0000", "Al": "0.0000 0.5000 0.7500; 0.0000 0.5000 0.2500; 0.5000 0.0000 0.7500; 0.5000 0.0000 0.2500", "O": "0.0000 0.5000 0.5000; 0.0000 0.5000 0.0000; 0.2236 0.2236 0.7500; 0.5000 0.0000 0.5000; 0.2764 0.2764 0.2500; 0.5000 0.0000 0.0000; 0.2764 0.7236 0.7500; 0.2236 0.7764 0.2500; 0.7236 0.2764 0.7500; 0.7764 0.7764 0.7500; 0.7764 0.2236 0.2500; 0.7236 0.7236 0.2500"}}, "run_times": ["a search with the learned potential PET-MAD, 3 runs (20 atoms): 89 to 97 s each on 16 vCPUs (AMD EPYC, Intel Xeon).", "PBEsol relaxation in VASP, 10 runs (20 atoms): 97 to 423 s each on 16 vCPUs (AMD EPYC, Intel Xeon).", "PBEsol forces on displaced atoms in VASP, 3 runs (20 atoms): 542 to 889 s each on 16 vCPUs (AMD EPYC, Intel Xeon).", "r²SCAN+rVV10 relaxation in VASP, 2 runs (20 atoms): 671 to 1,083 s each on 16 vCPUs (AMD EPYC).", "PBEsol permittivity and Born charges by perturbation theory in VASP, 3 runs (20 atoms): 337 to 805 s each on 16 vCPUs (AMD EPYC).", "r²SCAN+rVV10 forces on displaced atoms in VASP, 4 runs (20 atoms): 377 to 567 s each on 16 vCPUs (AMD EPYC).", "r²SCAN+rVV10 relaxation under constant forces in VASP (20 atoms): 1,012 s on 16 vCPUs (AMD EPYC).", "r²SCAN+rVV10 levels on a fine mesh in VASP (20 atoms): 486 s on 16 vCPUs (AMD EPYC).", "PBEsol relaxation under constant forces in VASP (20 atoms): 123 s on 16 vCPUs (Intel Xeon).", "PBEsol levels on a fine mesh in VASP, 3 runs (20 atoms): 127 to 152 s each on 16 vCPUs (AMD EPYC).", "LDA relaxation in VASP, 2 runs (20 atoms): 179 to 229 s each on 16 vCPUs (AMD EPYC).", "LDA forces on displaced atoms in VASP, 2 runs (20 atoms): 281 to 360 s each on 16 vCPUs (AMD EPYC).", "LDA permittivity and Born charges by perturbation theory in VASP (20 atoms): 263 s on 16 vCPUs (Intel Xeon).", "LDA relaxation under constant forces in VASP (20 atoms): 112 s on 16 vCPUs (Intel Xeon).", "LDA levels on a fine mesh in VASP (20 atoms): 95 s on 16 vCPUs (Intel Xeon).", "HSE06 single point in VASP, 2 runs (20 atoms): 253 to 255 s each on 32 vCPUs (AMD EPYC).", "dielectric-dependent hybrid single point in VASP (20 atoms): 326 s on 32 vCPUs (AMD EPYC)."]}